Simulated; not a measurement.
{"formula": "SrY4Se5", "space_group": "R-3m", "property": "relaxed structure and formation energy", "method": {"name": "r²SCAN+rVV10", "program": "dft", "known_error": "On compounds with a large volume per atom in our tests, it missed measured formation enthalpies by 0.06 eV per atom and volumes by 1.7% on average. Its competing phases and elements may have used any of our builds. Put on one zero, their energies agreed within 0.13 meV per atom in nine of ten, but about one magnetic run in fifty ended in another state."}, "notes": ["A learned potential took the relaxation's first steps, and DFT finished it. No distortion of lower symmetry was looked for, except any that an order of spins or orbitals brings, so the crystal may be unstable against one.", "The hull is built from a list of measured and predicted phases of these elements, in the same method. Most of those were relaxed by a learned potential and then loosely by DFT, which in a few left the potential's cell as it was.", "In our tests the cohesive energies of 22 transition metals missed by 0.4 eV per atom on average, and a compound carries its elements' errors in proportion.", "The states at the Fermi level are averaged over about 0.1 eV.", "A label such as Y1 counts that element's sites, in the structure's order.", "The formation energy is relative to fcc Sr (ferromagnetic in r²SCAN+rVV10, unlike the real metal; the moments lower that metal by about 8 meV per Sr atom), hcp Y (ferromagnetic in r²SCAN+rVV10, unlike the real metal; the moments lower that metal by about 40 meV per Y atom) and trigonal Se.", "Our list of phases has no other structure of this formula, so none was compared."], "structure": {"cell": {"a": 4.125, "c": 50.352}, "sites": [["Sr", "3a", 0, 0, 0], ["Y", "6c", 0, 0, 0.1999], ["Y", "6c", 0, 0, 0.4045], ["Se", "3b", 0, 0, 0.5], ["Se", "6c", 0, 0, 0.1023], ["Se", "6c", 0, 0, 0.2957]], "relaxed_in": "r²SCAN+rVV10", "before_relaxation": {"source": "a calculated one, made by putting other elements into a structure from the Materials Project or the Crystallography Open Database and relaxing it with the learned potential PET-OMat", "space_group": "R-3m", "cell": {"a": 4.164, "c": 50.395}, "sites": [["Sr", "3a", 0, 0, 0], ["Y", "6c", 0, 0, 0.1995], ["Y", "6c", 0, 0, 0.405], ["Se", "3b", 0, 0, 0.5], ["Se", "6c", 0, 0, 0.1026], ["Se", "6c", 0, 0, 0.2954]]}}, "values": {"formation_energy_eV_per_atom": -2.104, "energy_above_hull_meV_per_atom": 7, "cohesive_energy_eV_per_atom": 5.39, "band_gap_eV": 0.0, "states_at_fermi_level_per_eV_per_atom": 0.38, "unenhanced_sommerfeld_coefficient_mJ_per_K2_per_mol_of_atoms": 0.89, "density_g_per_cm3": 5.63, "volume_Å3_per_atom": 24.73, "magnetic_order": "none", "dimensions_of_bonding": 3, "is_polar": false, "nearest_neighbours_Å": {"Y–Se": 2.85, "Sr–Se": 3.04}, "neighbours": {"Sr": "6 Se at 3.04 Å [SrSe₆ octahedron, angles 85 to 95°]", "Y1": "6 Se (3 at 2.85 and 3 at 2.91 Å) [YSe₆ octahedron]", "Y2": "6 Se (3 at 2.85 and 3 at 2.92 Å) [YSe₆ octahedron]", "Se1": "6 Y at 2.91 Å", "Se2": "6 Y at 2.85 Å", "Se3": "3 Y at 2.92 Å and 3 Sr at 3.04 Å"}, "shortest_distances_of_other_pairs_Å": {"Y–Y": 3.94}, "lowest_mixture_of_other_formulas": [{"formula": "YSe", "space_group": "Fm-3m", "share_of_atoms": 0.8, "formation_energy_eV_per_atom": -2.041, "structure_is_from": "the Materials Project"}, {"formula": "SrSe", "space_group": "Fm-3m", "share_of_atoms": 0.2, "formation_energy_eV_per_atom": -2.388, "structure_is_from": "the Materials Project"}], "energy_above_that_mixture_meV_per_atom": 7}, "notes_on_the_results": {"notes": ["Through its 6 Se, Sr shares edges with 6 Sr and 6 Y, and corners with 6 Y. Through its 6 Se, Y1 shares edges with 12 Y, and corners with 6 Y (Y–Se–Y 180°). Through its 6 Se, Y2 shares edges with 3 Sr and 9 Y, and corners with 3 Sr and 3 Y (Y–Se–Y 180°).", "No lower state came from starting with parallel spins."]}, "run_times": {"relaxation_and_ground_state": ["r²SCAN+rVV10 single point, 5 runs (10 atoms): from 7 s (49 k-points, spin-polarised) to 30 s (169 k-points, spin-polarised, light settings) on 4 vCPUs (Intel Xeon), summing to 97 s.", "r²SCAN+rVV10 relaxation (10 atoms, 196 k-points, 5 steps): 13 s on 4 vCPUs (Intel Xeon 6975P-C).", "r²SCAN+rVV10 single point with band energies (10 atoms, 200 k-points, bands at 111 k-points): 19 s on 4 vCPUs (Intel Xeon 6975P-C).", "Together these used 8.6 vCPU-minutes."]}}